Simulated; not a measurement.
{"formula": "NiAu14Sn", "space_group": "Amm2", "property": "relaxed structure and formation energy", "method": {"name": "r²SCAN", "program": "dft", "known_error": "On alloys and other crystals with few anions or none in our tests, it missed measured formation enthalpies by 0.05 eV per atom and volumes by 1.5% on average. Its competing phases and elements may have used any of our builds. Put on one zero, their energies agreed within 0.13 meV per atom in nine of ten, but about one magnetic run in fifty ended in another state."}, "notes": ["A learned potential took the relaxation's first steps, and DFT finished it. No distortion of lower symmetry was looked for, except any that an order of spins or orbitals brings, so the crystal may be unstable against one.", "The values with spin–orbit coupling rest on a further run, with no atom moved. All the others leave it out.", "The hull is built from a list of measured and predicted phases of these elements, in the same method. Most of those were relaxed by a learned potential and then loosely by DFT, which in a few left the potential's cell as it was.", "In our tests the cohesive energies of 22 transition metals missed by 0.4 eV per atom on average, and a compound carries its elements' errors in proportion.", "The states at the Fermi level are averaged over about 0.1 eV.", "A label such as Au1 counts that element's sites, in the structure's order.", "The formation energy is relative to ferromagnetic fcc Ni, fcc Au and grey Sn.", "Our list of phases has no other structure of this formula, so none was compared.", "r²SCAN puts grey tin, the reference for Sn, about 0.1 eV per atom too far below white tin, the metal (against the real difference in Mehl et al., arXiv:2010.07168). So a metal's formation energy can be about 0.1 eV too high for each Sn atom, as our fit to measured intermetallics also finds, with a wide scatter. That changes its energy above the hull only where elemental Sn is a competing phase."], "values": {"formation_energy_eV_per_atom": 0.026, "energy_above_hull_meV_per_atom": 55, "cohesive_energy_eV_per_atom": 3.46, "band_gap_eV": 0.0, "states_at_fermi_level_per_eV_per_atom": 0.36, "unenhanced_sommerfeld_coefficient_mJ_per_K2_per_mol_of_atoms": 0.85, "density_g_per_cm3": 17.51, "volume_Å3_per_atom": 17.4, "magnetic_order": "none", "formation_energy_with_spin_orbit_eV_per_atom": 0.025, "band_gap_with_spin_orbit_eV": 0.0, "states_at_fermi_level_with_spin_orbit_per_eV_per_atom": 0.37, "dimensions_of_bonding": 3, "is_polar": true, "nearest_neighbours_Å": {"Au–Au": 2.83, "Ni–Au": 2.85, "Au–Sn": 2.87}, "neighbours": {"Ni": "10 Au (4 at 2.85, 2 at 2.89 and 4 at 2.90 Å) and 2 Sn at 2.87 Å [anticuboctahedron]", "Au1, Au2 and Au6": "12 Au at 2.86 to 3.00 Å [anticuboctahedron]", "Au3": "11 Au at 2.86 to 3.00 Å and 1 Ni at 2.89 Å [cuboctahedron]", "Au4": "11 Au at 2.88 to 2.94 Å and 1 Sn at 2.99 Å [cuboctahedron]", "Au5": "8 Au at 2.84 to 2.94 Å, 2 Sn at 2.88 and 2.93 Å and 2 Ni at 2.90 Å [anticuboctahedron]", "Au7": "10 Au at 2.83 to 2.98 Å, 1 Ni at 2.85 Å and 1 Sn at 2.87 Å [cuboctahedron]", "Sn": "10 Au at 2.87 to 2.99 Å and 2 Ni at 2.87 Å [anticuboctahedron]"}, "lowest_mixture_of_other_formulas": [{"formula": "Au", "share_of_atoms": 0.866}, {"formula": "Ni6Sn5", "space_group": "C2/c", "share_of_atoms": 0.098, "formation_energy_eV_per_atom": -0.226, "structure_is_from": "our own calculations"}, {"formula": "NiAuSn2", "space_group": "P-3m1", "share_of_atoms": 0.036, "formation_energy_eV_per_atom": -0.196, "structure_is_from": "the Materials Project"}], "energy_above_that_mixture_meV_per_atom": 55}, "structure": {"cell": {"a": 9.596, "b": 5.75, "c": 10.092}, "sites": [["Ni", "2a", 0, 0, 0], ["Au", "2b", 0.5, 0, 0.1601], ["Au", "2b", 0.5, 0, 0.6615], ["Au", "4c", 0.244, 0, 0.832], ["Au", "4c", 0.2552, 0, 0.3282], ["Au", "4d", 0, 0.2472, 0.2509], ["Au", "4e", 0.5, 0.2486, 0.9124], ["Au", "8f", 0.2436, 0.2464, 0.0784], ["Sn", "2a", 0, 0, 0.4989]], "relaxed_in": "r²SCAN", "before_relaxation": {"source": "a calculated one from the Alexandria database", "space_group": "Amm2", "cell": {"a": 9.654, "b": 5.782, "c": 10.347}, "sites": [["Ni", "2a", 0, 0, 0], ["Au", "2b", 0.5, 0, 0.168], ["Au", "2b", 0.5, 0, 0.6702], ["Au", "4c", 0.244, 0, 0.8379], ["Au", "4c", 0.2554, 0, 0.3333], ["Au", "4d", 0, 0.2477, 0.2521], ["Au", "4e", 0.5, 0.2488, 0.9206], ["Au", "8f", 0.2446, 0.2468, 0.0839], ["Sn", "2a", 0, 0, 0.5002]]}}, "notes_on_the_results": {"notes": ["No lower state came from starting with parallel or opposed spins. The first, coarse run had moments, which died in the relaxation."]}, "run_times": {"relaxation_and_ground_state": ["The learned potential PET-OMat, first guess at the structure, which DFT may not use (16 atoms): 6 s on 4 vCPUs (AMD EPYC).", "r²SCAN single point, 5 runs (16 atoms): from 36 s (120 k-points, light settings) to 56 s (32 k-points, spin-polarised) on 4 vCPUs (Intel Xeon), summing to 4.0 min.", "r²SCAN single point, 9 runs: from 34 s (16 atoms, 120 k-points, spin-polarised, light settings) to 3.1 min (16 atoms, 768 k-points) on 16 vCPUs (Intel Xeon), summing to 12 min.", "r²SCAN relaxation, 3 runs (16 atoms, 6 steps): from 67 s (128 k-points, spin-polarised) to 2.3 min (768 k-points) on 16 vCPUs (Intel Xeon), summing to 4.9 min.", "r²SCAN single point with band energies (16 atoms, 180 k-points, bands at 148 k-points): 61 s on 16 vCPUs (Intel Xeon).", "r²SCAN single point with density of states (16 atoms, 75 k-points, 600-point k-mesh for the density of states): 37 s on 16 vCPUs (Intel Xeon).", "r²SCAN+SOC single point with density of states (16 atoms, 75 k-points, 600-point k-mesh for the density of states): 2.5 min on 16 vCPUs (Intel Xeon).", "Together these used 6.0 vCPU-hours."]}}